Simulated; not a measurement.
{"fragment": "Al(N(CH3)2)2(iPr-amd)", "formula": "AlC12H29N4", "abbreviations": {"iPr-amd": "N,N'-diisopropylacetamidinate, C8H17N2"}, "face": "NiAl(110)", "about": "Part of a network of reactions for the thermal atomic layer deposition of NiAl on itself. The slab was cut from the crystal at rev-vdW-DF2's lattice (a = 2.881 Å), and is 6.2 Å thick, with its lowest 50% of atoms held and Al and Ni outermost. In rev-vdW-DF2 it had the lowest surface energy of 8 endings of 5 low-index faces that aren't polar, each in its smallest cell, at chemical potentials midway between those of the film's equilibria with its two neighbouring solids. In rev-vdW-DF2's tests of this slab with Cl, CO and an adatom, a finer k-mesh than the energies' moved an energy of adsorption by up to 0.02 eV (1.2%), a wider cell (where the site was the same) by 0.01 eV (1.1%), and more held layers by 0.04 eV (2.9%), where the percentages are of those energies' mean size.", "method": "Plane-wave PAW DFT. rev-vdW-DF2 made the structures and vibrations, from starts that learned potentials proposed, and r²SCAN+rVV10, optB88-vdW and RPBE are single points on those structures. optB88-vdW is close kin to rev-vdW-DF2, so their agreement shows little, and RPBE has no dispersion, so it binds large fragments too weakly. A star marks what is adsorbed. Each fragment is alone in its cell on a clean face, where a film that grows is crowded and rough. Energies are electronic, with no zero-point energy unless they say so. The slab is Al56Ni56, with its lowest 56 atoms held, in a cell of 1.64 nm² by 27.5 Å, with a dipole correction. Its k-mesh is 2×2 shifted for structures and 3×3 for energies, which are extrapolated from a Gaussian smearing of 0.2 eV. Each energy had a search for lower electronic states. rev-vdW-DF2's also tested for a magnet, and the other methods have spin only where it found one. Free molecules and solids were relaxed in rev-vdW-DF2 too, in cells and meshes of their own, and each method has one cutoff for them and the slab. Atoms count as bonded within 1.22 times the sum of their covalent radii plus 0.1 Å, and hollows of different stacking aren't told apart. Wavenumbers are with the slab held still, so by the reduced mass the stretch of a bond to one of its atoms is too low, by up to about half where that atom is much the lighter.", "search": "The learned potential PET-MAD relaxed 112 starts, which were made by docking it at random sites. It then tried 96 changes to the lowest. Another learned potential relaxed 144 more starts. DFT relaxed 4 of the proposed structures.", "known_errors": ["Against 9 binding energies of H, O and small molecules on Ru, Rh and Ir, derived from measurements, the mean absolute error was 0.33 eV (29% of the mean size) in rev-vdW-DF2, 0.49 (43%) in r²SCAN+rVV10, 0.33 (29%) in optB88-vdW and 0.29 (25%) in RPBE. In rev-vdW-DF2, all of them were too strong. RPBE's error is mostly that of NH₃ and two alkanes, which it binds too weakly or not at all. In rev-vdW-DF2, 7 differences between them of over 0.2 eV (0.61 on average) were 25% off, and 100% had the right sign. So rev-vdW-DF2 missed our pass mark (0.2 eV and 25%, with differences under 50% off and 85% right in sign). Trends between faces are barely tested. No measured case had a halogen, a precursor or a large ligand, or was on Mo or a compound.", "In all 26 whole reactions that were checked against tabulated enthalpies (of metal halides, carbonyls and RuO₄), all four methods put the way from the gaseous precursor to the film too far uphill, by a mean 1.6 to 1.9 eV a molecule (47% to 57% of the mean size). Their spread doesn't show this error, and how it's shared among the steps is unknown.", "A random 75 early fragments were searched again, about three times as hard and from another seed. In rev-vdW-DF2 that found a state over 0.1 eV lower (3% of a mean formation energy) in 6 of them, by at most 0.8 eV. The larger ones among them had had about 50 to 65 starts on PET-MAD, where later ones have 112."], "first_starts_that_became_something_else_on_PET-MAD": {"Al(N(CH3)2)(iPr-amd)* + N(CH3)2*": 1}, "adsorption_energy_eV": {"reaction": "Al(N(CH3)2)2(iPr-amd)(g) → Al(N(CH3)2)2(iPr-amd)*", "rev-vdW-DF2": -1.99, "r²SCAN+rVV10": -2.17, "optB88-vdW": -2.16, "RPBE": 0.4, "range": "2.57 eV, 153% of their mean size (0.18 eV without RPBE)", "signs": "differ, but only by RPBE's"}, "formation_energy_eV": {"reaction": "Al(solid) + 12 CH4(g) + 4 NH3(g) → Al(N(CH3)2)2(iPr-amd)* + 15.5 H2(g)", "rev-vdW-DF2": 6.78, "r²SCAN+rVV10": 7.97, "optB88-vdW": 6.17, "RPBE": 12.12, "range": "5.95 eV, 72% of their mean size (1.80 eV without RPBE)", "signs": "agree"}, "desorption": {"about": "Whole, by detailed balance with an ideal gas, assuming that every collision sticks with no barrier, on 15 sites a nm². It may react sooner. The adsorbate's atoms vibrate harmonically on a rigid slab, with imaginary modes and those under 50 cm⁻¹ raised to that, which understates the entropy of what is loosely bound.", "°C": [200, 300, 400], "rev-vdW-DF2_zero_point_change_on_adsorbing_eV": 0.1, "free_energy_of_adsorption_at_10_Pa_eV": {"rev-vdW-DF2": [-0.12, 0.25, 0.62], "r²SCAN+rVV10": [-0.3, 0.07, 0.44], "optB88-vdW": [-0.29, 0.09, 0.46]}, "log10_rate_constant_per_s": {"rev-vdW-DF2": [2.4, 5.9, 8.3], "r²SCAN+rVV10": [0.5, 4.3, 6.9], "optB88-vdW": [0.6, 4.4, 7.0], "range": [1.9, 1.6, 1.4]}, "unbound_at_this_structure_or_too_weakly_bound_for_a_rate_in": ["RPBE"]}, "in_rev-vdW-DF2": {"bonded": "Al to 2 Al and 1 Ni; N to 1 Al (×2)", "bonds_to_the_slab_Å": {"Al1–Ni(s)": [2.73], "Al1–Al(s)": [3.1, 3.1], "N33–Al(s)": [2.04], "N42–Al(s)": [2.04]}, "own_bonds_Å": {"Al1–C6": 2.48, "C2–C6": 1.51, "Al1–N7": 2.22, "C6–N7": 1.33, "N7–C8": 1.47, "C8–C10": 1.54, "C8–C14": 1.53, "Al1–N18": 1.92, "C6–N18": 1.35, "N18–C19": 1.46, "C19–C21": 1.53, "C19–C25": 1.53, "Al1–N33": 1.98, "C29–N33": 1.48, "N33–C34": 1.48, "Al1–N42": 1.98, "C38–N42": 1.48, "N42–C43": 1.48}, "bader_charge_e": -0.37, "bader_charges_e": {"Al1": 2.29, "C2": 0.01, "C6": 0.98, "N7": -1.23, "C8": 0.37, "C10": 0.02, "C14": 0.03, "N18": -1.37, "C19": 0.35, "C21": 0.01, "C25": 0.01, "C29": 0.28, "N33": -1.48, "C34": 0.27, "C38": 0.28, "N42": -1.48, "C43": 0.28}, "work_function_eV": {"clean": 4.87, "with_it": 3.47}, "d_band_centre_of_the_bonded_atoms_when_clean_eV": -1.54, "largest_move_of_a_slab_atom_Å": 0.33, "wavenumbers_cm-1": "39 48 56 71 78 88 98 100 106 108 119 134 160 173 184 189 197 203 213 219 222 237 241 250 255 257 263 275 277 286 307 319 325 364 371 396 424 433 442 456 463 480 506 522 532 587 674 795 806 857 871 874 897 900 913 917 936 991 1009 1011 1012 1060 1065 1067 1081 1084 1107 1112 1117 1134 1135 1139 1157 1197 1197 1199 1297 1303 1309 1338 1344 1345 1351 1365 1368 1371 1374 1398 1400 1407 1412 1415 1420 1426 1429 1430 1433 1435 1439 1442 1444 1447 1449 1451 1453 1455 1462 1467 1500 2716 2896 2898 2900 2901 2909 2930 2933 2939 2951 2959 2959 2964 2970 2977 2992 2994 2997 2998 3006 3007 3011 3011 3014 3018 3019 3026 3049 3118", "poses_and_their_eV_above_it_on_the_structures_mesh": [["Al to 2 Al and 1 Ni; N to 1 Al (×2)", 0.0], ["Al to 2 Al; N to 1 Al (×2)", 0.12], ["Al to 1 Al and 1 Ni; N to 1 Al (×2)", 0.31], ["N to 1 Al (×2)", 0.37]], "structure_Å": "Al1 0.00 0.00 2.52; C2 -1.74 -1.08 5.94; H3 -1.08 -1.63 6.64; H4 -2.10 -0.19 6.47; H5 -2.59 -1.72 5.72; C6 -0.99 -0.66 4.70; N7 0.13 0.05 4.74; C8 0.75 0.32 6.05; H9 -0.06 0.45 6.80; C10 1.62 -0.85 6.53; H11 1.92 -0.69 7.58; H12 1.10 -1.81 6.46; H13 2.54 -0.93 5.93; C14 1.56 1.62 6.07; H15 0.91 2.50 5.96; H16 2.07 1.71 7.04; H17 2.32 1.64 5.29; N18 -1.40 -0.94 3.45; C19 -2.58 -1.73 3.10; H20 -2.57 -1.74 1.98; C21 -3.92 -1.09 3.49; H22 -3.98 -0.06 3.10; H23 -4.74 -1.66 3.03; H24 -4.09 -1.06 4.57; C25 -2.47 -3.20 3.51; H26 -3.31 -3.77 3.05; H27 -2.52 -3.37 4.59; H28 -1.53 -3.64 3.13; C29 -1.64 2.29 3.03; H30 -1.57 2.11 4.11; H31 -2.46 1.69 2.62; H32 -1.88 3.35 2.85; N33 -0.36 1.94 2.36; C34 0.68 2.83 2.93; H35 0.69 2.76 4.02; H36 0.47 3.88 2.65; H37 1.68 2.57 2.54; C38 2.87 -0.25 2.95; H39 2.74 -0.14 4.04; H40 2.97 0.75 2.50; H41 3.80 -0.80 2.75; N42 1.72 -0.97 2.36; C43 1.63 -2.30 3.01; H44 2.56 -2.86 2.84; H45 1.46 -2.19 4.09; H46 0.80 -2.89 2.58; Al(s) -0.46 2.14 0.33; Al(s) 1.87 -1.13 0.33; Ni(s) -0.46 -0.33 -0.15"}, "run_times": ["a search for a fragment's poses with the learned potential PET-MAD (158 atoms): 1,815 s on 16 vCPUs (AMD EPYC).", "relaxations with a learned potential, and not DFT (158 atoms): 21 s on one shared H100.", "rev-vdW-DF2 relaxation of a slab, 5 runs (112 to 158 atoms): 39 to 409 s each on 16 vCPUs (AMD EPYC, Intel Xeon).", "rev-vdW-DF2 single point on a slab, with a search for lower electronic states, 2 runs (112 atoms): 33 to 406 s each on 16 vCPUs (AMD EPYC).", "r²SCAN+rVV10 single point on a slab, with a search for lower electronic states, 2 runs (112 to 158 atoms): 213 to 811 s each on 16 vCPUs (AMD EPYC, Intel Xeon).", "optB88-vdW single point on a slab, with a search for lower electronic states, 2 runs (112 to 158 atoms): 73 to 291 s each on 16 vCPUs (AMD EPYC, Intel Xeon).", "RPBE single point on a slab, with a search for lower electronic states, 2 runs (112 to 158 atoms): 48 to 95 s each on 16 vCPUs (AMD EPYC).", "a run of the DFT code that needed more memory (158 atoms): 779 s on 16 vCPUs (Intel Xeon).", "rev-vdW-DF2 single point on a slab, with a search for lower electronic states (158 atoms): 404 s on 32 vCPUs (Intel Xeon).", "rev-vdW-DF2 force constants of an adsorbate by finite differences in the DFT code, 8 runs (158 atoms): 901 to 2,368 s each on 16 vCPUs (AMD EPYC, Intel Xeon)."]}